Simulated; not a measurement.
{"film": "amorphous In–Ga–Zn oxide (In:Ga:Zn = 3:1:2)", "defect": "one H in an oxygen vacancy", "method": "Plane-wave PAW DFT in VASP 6.6.1, with the potentials In_d, Ga_d_GW, Zn, O and H, at 450 eV, in a periodic amorphous cell of about 72 metal atoms, made self-consistent at the one k-point (¼, ¼, ¼). Each run begins with a rough one in PBEsol, which in a charged cell gives a BRMIX warning, as it starts from neutral atoms. Every run is a single point at a structure that r²SCAN relaxed in our DFT code, in a cell that a learned potential had quenched. A defect's structure is a minimum from a search about one site. It needn't be the lowest there, nor its charge the stable one. The cell has one defect for about 100 O, and a uniform background cancels any charge. Its O are matched to the perfect film's by the least movement, which also names any vacant site, and a distance from the defect is from the nearest of that site and its H. r²SCAN and LAK are meta-GGAs, and HSE06 is a screened hybrid. A hyperfine coupling, as ESR or ENDOR sees it, is between the cell's one unpaired electron and a nucleus, with the atoms at rest, scalar relativity and no spin–orbit coupling. It has an isotropic (Fermi contact) part and a dipolar one, and its principal values include both. The core's polarisation is included for O, and left out for the metals. The nuclear g-factors are 5.586 for ¹H, −0.758 for ¹⁷O, 1.231 for ¹¹⁵In, 1.344 for ⁶⁹Ga and 0.350 for ⁶⁷Zn, from PySCF's table. An atom's spin is that within its own sphere, so the atoms' spins add up to less than one, and H's small sphere holds only about 37% of a neutral H atom's. The spread is the share of the atoms over which the spin lies, by the participation ratio of their spins' sizes. The pattern's standard deviation is that in field of all the ESR lines together, resolved splittings included, from the couplings of all the cell's In, Ga and H, taken as those isotopes, over all directions, at a g of 2 and in a much greater field. It isn't one line's width, and where one nucleus gives most of it, ESR may see separate lines. In, Ga and Zn count as bonded to O within 2.65, 2.35 and 2.5 Å, and to H within 2.45, 2.2 and 2.25, and H to O within 1.3.", "film's_making": "The film is modelled by 7 cubic, periodic and stoichiometric cells of 168 atoms, with no surface and no hydrogen of their own. A learned potential cooled each from a melt, at 10 K/ps from 1,900 to 700 K, at no pressure. 1 more of this film's cells was dropped for beginning to crystallise. r²SCAN relaxed the cells to zero pressure, though a cube keeps a shear stress of about 1 GPa, and aged them: it put a vacancy (neutral, and +2) or a proton at each O, or a hydride beside each metal atom, relaxed, undid that and relaxed again, and kept any form that was over 0.04 eV lower with no O–O or metal–metal bond. A wider search can still find lower ones. A sputtered or ALD film isn't made so, and its structure may differ.", "known_errors": "Such a form is almost never the stable one, and many sites have none. Of about 2,100, 99% lay over the mean of the two neighbouring charges in HSE06, and a neutral H atom by 1.7 to 3.2 eV. In eight small radicals in r²SCAN, each element's largest principal values were on average within 3% of those of PySCF with all electrons. In another, whose spin lies in a p orbital of O, r²SCAN's isotropic part there was 50% too large, and HSE06's 4%. At a Zn with spin in its d shell, the core's term that is left out can exceed the isotropic coupling. In six defects' cells in r²SCAN, four k-points moved the largest isotropic coupling by at most 3%, though in three the gap closed, so a larger cell, which wasn't tried, might not hold the electron so. LAK's and HSE06's values are at r²SCAN's structure, and would differ at their own. No second code has repeated a film.", "lab_check": "Against the largest principal values at ten nuclei, of interstitial Zn in ZnSe, H in CaF₂, muonium in MgO and the radicals ZnH, GaO and InO, HSE06's median miss was 5%, with eight within 30%, which passes our bars of 15% and three quarters. r²SCAN's was 5%, and LAK's 6%. But the only Ga and In among them, in GaO and InO, were 46 and 68% too small in HSE06, 30 and 44% in r²SCAN, and 10 and 12% in LAK. We found no measured coupling of a vacancy, or in a film.", "series": "Hyperfine couplings: single H atoms in oxygen vacancies in amorphous In–Ga–Zn oxide (In:Ga:Zn = 3:1:2)", "cell": {"name": "cell 7, site 147", "atoms_with_no_defect": "In36 Ga12 Zn24 O96", "side_Å": 12.89, "film's_density_g/cm³": 6.19}, "charge": "0", "hydrogen_is": "H on metal", "metals_about_the_vacant_site_in_the_perfect_film": "In3Ga", "atoms_within_4_Å_of_the_defect_or_described_below,_by_their_numbers_in_this_cell,_xyz_in_Å": "the vacant site: 0.43 -0.02 0.50; H 167: 0.00 0.00 0.00; Ga 39: -0.51 -1.42 -0.72; In 23: 1.34 1.59 -0.19; In 26: 2.09 -0.30 1.93; In 6: -1.16 -0.21 2.12; O 163: -1.63 -1.77 0.73; O 115: 0.50 -1.49 2.59; O 111: 2.04 -0.09 -1.60; O 136: -0.26 1.72 2.33; O 83: -0.85 -0.93 -2.50; O 143: -2.60 0.88 -0.77; O 117: 0.68 -2.76 -0.88; O 150: -0.08 2.90 -0.99; Zn 67: 0.76 0.09 -3.12; O 153: 3.21 -1.66 0.77; Zn 65: 2.46 -2.02 -1.05; Zn 66: -2.06 2.70 -0.90; O 148: 2.64 1.47 2.96; O 89: -2.82 1.09 2.03; O 114: 2.10 3.33 0.86; In 2: -3.08 -0.09 -2.44; In 13: 4.08 -2.94 2.32", "about_this_form": ["In r²SCAN this form's highest filled level lies over the conduction edge or within 0.3 eV of it, so in a larger cell the band may take its electrons."], "electrons": "one more than O²⁻, OH⁻, H⁻ and H₂ need", "spin's_spread": {"r²SCAN": 0.061, "LAK": 0.055, "HSE06": 0.052}, "atom_with_the_most_spin_in_its_sphere": {"r²SCAN": "In 23", "LAK": "In 23", "HSE06": "In 23"}, "nuclei,_which_are_any_H_and_the_atoms_with_the_most_spin_or_contact_density": [{"nucleus": "¹H of atom 167", "neighbours_(and_how_many_O_each_metal_has)": "Ga at 1.67 Å (3 O), In at 2.09 Å (4 O), In at 2.43 Å (5 O); nearest O at 2.52 and 2.60 Å", "spin_in_s,_p_and_d": {"r²SCAN": "0.026 0.002 0.000", "LAK": "0.023 0.002 0.000", "HSE06": "0.025 0.002 0.000"}, "isotropic_coupling_MHz": {"r²SCAN": 103, "LAK": 92, "HSE06": 98}, "principal_values_MHz": {"r²SCAN": [97, 99, 112], "LAK": [86, 88, 101], "HSE06": [92, 94, 108]}}, {"nucleus": "¹¹⁵In of atom 23", "neighbours": "O at 2.09, 2.17, 2.25 and 2.31 Å; H at 2.09 Å; nearest metal In at 2.94 Å", "from_the_defect_Å": 1.97, "in_the_perfect_film": "O at 2.07, 2.08, 2.13, 2.18 and 2.28 Å; nearest metal In at 3.04 Å", "moved_from_there_Å": 0.2, "spin_in_s,_p_and_d": {"r²SCAN": "0.074 0.051 0.010", "LAK": "0.080 0.060 0.008", "HSE06": "0.088 0.053 0.011"}, "isotropic_coupling_MHz": {"r²SCAN": 2301, "LAK": 2300, "HSE06": 2465}, "principal_values_MHz": {"r²SCAN": [2241, 2245, 2417], "LAK": [2233, 2235, 2432], "HSE06": [2400, 2402, 2592]}}, {"nucleus": "¹¹⁵In of atom 26", "neighbours": "O at 2.10, 2.11, 2.12 and 2.19 Å; nearest metal In at 2.94 Å", "from_the_defect_Å": 2.21, "in_the_perfect_film": "O at 2.08, 2.08, 2.09, 2.19 and 2.22 Å; nearest metal In at 3.11 Å", "moved_from_there_Å": 0.28, "spin_in_s,_p_and_d": {"r²SCAN": "0.062 0.053 0.013", "LAK": "0.068 0.062 0.011", "HSE06": "0.073 0.055 0.014"}, "isotropic_coupling_MHz": {"r²SCAN": 1947, "LAK": 2019, "HSE06": 2050}, "principal_values_MHz": {"r²SCAN": [1881, 1885, 2076], "LAK": [1944, 1946, 2167], "HSE06": [1978, 1980, 2192]}}, {"nucleus": "¹⁷O of atom 148", "neighbours_(and_how_many_O_each_metal_has)": "Zn at 1.99 Å (4 O), In at 2.12 Å (4 O), In at 2.13 Å (6 O), In at 2.45 Å (6 O)", "from_the_defect_Å": 3.62, "in_the_perfect_film": "Zn at 2.01 Å (4 O), In at 2.09 Å (5 O), In at 2.14 Å (6 O)", "moved_from_there_Å": 0.26, "spin_in_s,_p_and_d": {"r²SCAN": "0.007 0.084 0.000", "LAK": "0.007 0.087 0.000", "HSE06": "0.008 0.084 0.000"}, "isotropic_coupling_MHz": {"r²SCAN": -61.8, "LAK": -65.0, "HSE06": -62.0}, "principal_values_MHz": {"r²SCAN": [-45.6, -45.8, -94.1], "LAK": [-49.3, -49.6, -96.3], "HSE06": [-45.3, -45.6, -95.1]}}, {"nucleus": "¹⁷O of atom 114", "neighbours_(and_how_many_O_each_metal_has)": "In at 2.14 Å (6 O), In at 2.17 Å (4 O), Zn at 2.20 Å (5 O), In at 2.21 Å (6 O)", "from_the_defect_Å": 3.76, "in_the_perfect_film": "In at 2.13 Å (5 O), In at 2.17 Å (5 O), Zn at 2.20 Å (5 O), In at 2.22 Å (5 O)", "moved_from_there_Å": 0.1, "spin_in_s,_p_and_d": {"r²SCAN": "0.004 0.047 0.000", "LAK": "0.004 0.051 0.000", "HSE06": "0.005 0.049 0.000"}, "isotropic_coupling_MHz": {"r²SCAN": -37.3, "LAK": -37.9, "HSE06": -38.2}, "principal_values_MHz": {"r²SCAN": [-28.0, -28.1, -55.7], "LAK": [-28.7, -28.9, -56.2], "HSE06": [-28.4, -28.6, -57.7]}}, {"nucleus": "⁶⁹Ga of atom 39", "neighbours": "O at 1.80, 1.87 and 1.88 Å; H at 1.67 Å; nearest metal Zn at 3.04 Å", "from_the_defect_Å": 1.67, "in_the_perfect_film": "O at 1.80, 1.84, 1.88 and 1.95 Å; nearest metal Zn at 3.01 Å", "moved_from_there_Å": 0.15, "spin_in_s,_p_and_d": {"r²SCAN": "0.011 0.022 0.005", "LAK": "0.011 0.022 0.005", "HSE06": "0.011 0.023 0.006"}, "isotropic_coupling_MHz": {"r²SCAN": 197, "LAK": 193, "HSE06": 201}, "principal_values_MHz": {"r²SCAN": [180, 181, 229], "LAK": [177, 178, 225], "HSE06": [184, 185, 234]}}, {"nucleus": "¹¹⁵In of atom 13", "neighbours": "O at 2.05, 2.10, 2.11, 2.19 and 2.21 Å; nearest metal Zn at 2.98 Å", "from_the_defect_Å": 5.01, "in_the_perfect_film": "O at 2.04, 2.09, 2.11, 2.17 and 2.23 Å; nearest metal Zn at 2.98 Å", "moved_from_there_Å": 0.1, "spin_in_s,_p_and_d": {"r²SCAN": "0.002 0.002 0.000", "LAK": "0.002 0.002 0.000", "HSE06": "0.002 0.002 0.000"}, "isotropic_coupling_MHz": {"r²SCAN": 74.2, "LAK": 56.6, "HSE06": 59.2}, "principal_values_MHz": {"r²SCAN": [72.1, 72.4, 78.0], "LAK": [54.5, 54.9, 60.4], "HSE06": [57.1, 57.4, 63.0]}}], "ESR_pattern's_standard_deviation_mT": {"whole": {"r²SCAN": 310.0, "LAK": 314.7, "HSE06": 329.5}, "without_the_nucleus_that_adds_most": {"r²SCAN": 200.7, "LAK": 207.8, "HSE06": 211.0}}, "run_times": ["r²SCAN single point with spin, and hyperfine couplings, in VASP (168 atoms): 1,426 s on 16 vCPUs (Intel Xeon).", "LAK single point with spin, and hyperfine couplings, in VASP (168 atoms): 2,740 s on 16 vCPUs (AMD EPYC).", "HSE06 single point with spin, and hyperfine couplings, in VASP (168 atoms): 4,263 s on 32 vCPUs (AMD EPYC)."]}